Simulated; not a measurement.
{"formula": "Mg3HfZr12", "space_group": "P4/mmm", "property": "relaxed structure and formation energy", "method": {"name": "r²SCAN", "program": "dft", "known_error": "On alloys and other crystals with few anions or none in our tests, it missed measured formation enthalpies by 0.05 eV per atom and volumes by 1.5% on average. Its competing phases and elements may have used any of our builds. Put on one zero, their energies agreed within 0.13 meV per atom in nine of ten, but about one magnetic run in fifty ended in another state."}, "notes": ["A learned potential took the relaxation's first steps, and DFT finished it. No distortion of lower symmetry was looked for, except any that an order of spins or orbitals brings, so the crystal may be unstable against one.", "The values with spin–orbit coupling rest on a further run, with no atom moved. All the others leave it out.", "The hull is built from a list of measured and predicted phases of these elements, in the same method. Most of those were relaxed by a learned potential and then loosely by DFT, which in a few left the potential's cell as it was.", "In our tests the cohesive energies of 22 transition metals missed by 0.4 eV per atom on average, and a compound carries its elements' errors in proportion.", "The states at the Fermi level are averaged over about 0.1 eV.", "A label such as Mg1 counts that element's sites, in the structure's order.", "The formation energy is relative to hcp Mg, hcp Hf and ω-Zr (lower in r²SCAN than its usual form).", "Our list of phases has no other structure of this formula, so none was compared."], "structure": {"cell": {"a": 4.501, "c": 17.924}, "sites": [["Mg", "1a", 0, 0, 0], ["Mg", "2g", 0, 0, 0.2485], ["Hf", "1b", 0, 0, 0.5], ["Zr", "1c", 0.5, 0.5, 0], ["Zr", "1d", 0.5, 0.5, 0.5], ["Zr", "2h", 0.5, 0.5, 0.2462], ["Zr", "4i", 0, 0.5, 0.1247], ["Zr", "4i", 0, 0.5, 0.3757]], "relaxed_in": "r²SCAN", "before_relaxation": {"source": "a calculated one from the Alexandria database", "space_group": "P4/mmm", "cell": {"a": 4.5, "c": 17.903}, "sites": [["Mg", "1a", 0, 0, 0], ["Mg", "2g", 0, 0, 0.2484], ["Hf", "1b", 0, 0, 0.5], ["Zr", "1c", 0.5, 0.5, 0], ["Zr", "1d", 0.5, 0.5, 0.5], ["Zr", "2h", 0.5, 0.5, 0.2467], ["Zr", "4i", 0, 0.5, 0.1247], ["Zr", "4i", 0, 0.5, 0.3758]]}}, "values": {"formation_energy_eV_per_atom": 0.043, "energy_above_hull_meV_per_atom": 57, "cohesive_energy_eV_per_atom": 4.94, "band_gap_eV": 0.0, "states_at_fermi_level_per_eV_per_atom": 1.06, "unenhanced_sommerfeld_coefficient_mJ_per_K2_per_mol_of_atoms": 2.49, "density_g_per_cm3": 6.16, "volume_Å3_per_atom": 22.69, "magnetic_order": "none", "formation_energy_with_spin_orbit_eV_per_atom": 0.042, "band_gap_with_spin_orbit_eV": 0.0, "states_at_fermi_level_with_spin_orbit_per_eV_per_atom": 1.05, "dimensions_of_bonding": 3, "is_polar": false, "nearest_neighbours_Å": {"Zr–Zr": 3.13, "Mg–Zr": 3.16, "Hf–Zr": 3.17}, "neighbours": {"Mg1 and Mg2": "12 Zr at 3.16 to 3.20 Å [cuboctahedron]", "Hf": "12 Zr (8 at 3.17 and 4 at 3.18 Å) [cuboctahedron]", "Zr1, Zr3 and Zr4": "8 Zr at 3.13 to 3.23 Å and 4 Mg at 3.16 to 3.18 Å [cuboctahedron]", "Zr2": "8 Zr at 3.17 Å and 4 Hf at 3.18 Å [cuboctahedron]", "Zr5": "2 Hf at 3.17 Å, 8 Zr (2 at 3.17, 4 at 3.18 and 2 at 3.23 Å) and 2 Mg at 3.20 Å [cuboctahedron]"}, "lowest_mixture_of_other_formulas": [{"formula": "Zr", "share_of_atoms": 0.438}, {"formula": "MgZr", "space_group": "P4/nmm", "share_of_atoms": 0.375, "formation_energy_eV_per_atom": -0.023, "structure_is_from": "OQMD"}, {"formula": "HfZr2", "space_group": "P6/mmm", "share_of_atoms": 0.188, "formation_energy_eV_per_atom": -0.03, "structure_is_from": "OQMD"}], "energy_above_that_mixture_meV_per_atom": 57}, "notes_on_the_results": {"notes": ["No lower state came from starting with parallel or opposed spins."]}, "run_times": {"relaxation_and_ground_state": ["The learned potential PET-MAD, first guess at the structure, which DFT may not use (16 atoms): 10 s on 4 vCPUs (AMD EPYC).", "r²SCAN single point, 17 runs (16 atoms): from 15 s (98 k-points, light settings) to 50 s (98 k-points, spin-polarised, light settings) on 4 vCPUs (AMD EPYC), summing to 9.2 min.", "r²SCAN single point, 5 runs: from 15 s (16 atoms, 98 k-points, spin-polarised, light settings) to 33 s (32 atoms, 64 k-points, spin-polarised, light settings) on 16 vCPUs (AMD EPYC), summing to 1.8 min.", "r²SCAN relaxation (16 atoms, 128 k-points, 5 steps): 17 s on 16 vCPUs (AMD EPYC).", "r²SCAN single point with band energies (16 atoms, 144 k-points, bands at 77 k-points): 19 s on 16 vCPUs (AMD EPYC).", "r²SCAN single point with density of states (16 atoms, 50 k-points, 400-point k-mesh for the density of states): 8 s on 16 vCPUs (AMD EPYC).", "r²SCAN+SOC single point with density of states (16 atoms, 50 k-points, 400-point k-mesh for the density of states): 42 s on 16 vCPUs (AMD EPYC).", "Together these used 89 vCPU-minutes."]}}